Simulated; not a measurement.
{"formula": "La2BiS", "space_group": "R-3m", "property": "relaxed structure and formation energy", "method": {"name": "r²SCAN+rVV10", "program": "dft"}, "notes": ["A learned potential took the relaxation's first steps, and DFT finished it. No distortion of lower symmetry was looked for, except any that an order of spins or orbitals brings, so the crystal may be unstable against one.", "The values with spin–orbit coupling rest on a further run, with no atom moved. All the others leave it out.", "The hull is built from a list of measured and predicted phases of these elements, in the same method. Most of those were relaxed by a learned potential and then loosely by DFT, which in a few left the potential's cell as it was.", "Without spin–orbit coupling, which lowers free atoms of Tl, Pb, Bi and Po, the cohesive energy is too high.", "The states at the Fermi level are averaged over about 0.1 eV.", "The formation energy is relative to double hcp La, rhombohedral Bi and orthorhombic S₈.", "Our list of phases has no other structure of this formula, so none was compared."], "values": {"formation_energy_eV_per_atom": -1.818, "energy_above_hull_meV_per_atom": 68, "cohesive_energy_eV_per_atom": 5.34, "band_gap_eV": 0.0, "states_at_fermi_level_per_eV_per_atom": 0.51, "unenhanced_sommerfeld_coefficient_mJ_per_K2_per_mol_of_atoms": 1.2, "density_g_per_cm3": 7.06, "volume_Å3_per_atom": 30.51, "magnetic_order": "none", "formation_energy_with_spin_orbit_eV_per_atom": -1.813, "band_gap_with_spin_orbit_eV": 0.0, "states_at_fermi_level_with_spin_orbit_per_eV_per_atom": 0.52, "dimensions_of_bonding": 3, "is_polar": false, "nearest_neighbours_Å": {"La–S": 3.02, "La–Bi": 3.24}, "neighbours": {"La": "3 S at 3.02 Å and 3 Bi at 3.24 Å", "Bi": "6 La at 3.24 Å [octahedron, angles 86 to 94°]", "S": "6 La at 3.02 Å [SLa₆ octahedron, angles 86 to 94°]"}, "lowest_mixture_of_other_formulas": [{"formula": "LaBi", "space_group": "Fm-3m", "share_of_atoms": 0.5, "formation_energy_eV_per_atom": -1.305, "structure_is_from": "the Materials Project"}, {"formula": "LaS", "space_group": "Fm-3m", "share_of_atoms": 0.5, "formation_energy_eV_per_atom": -2.466, "structure_is_from": "the Materials Project"}], "energy_above_that_mixture_meV_per_atom": 68}, "structure": {"cell": {"a": 4.419, "c": 21.647}, "sites": [["La", "6c", 0, 0, 0.2412], ["Bi", "3a", 0, 0, 0], ["S", "3b", 0, 0, 0.5]], "relaxed_in": "r²SCAN+rVV10", "before_relaxation": {"source": "a calculated one from the Alexandria database", "space_group": "R-3m", "cell": {"a": 4.425, "c": 21.836}, "sites": [["La", "6c", 0, 0, 0.2405], ["Bi", "3a", 0, 0, 0], ["S", "3b", 0, 0, 0.5]]}}, "notes_on_the_results": {"notes": ["Through its 3 S, La shares edges with 3 La, and corners with 9 La (La–S–La 94 to 180°). That count leaves out Bi.", "No lower state came from starting with parallel spins. The first, coarse run had moments, which died in the relaxation."], "on_the_method": {"known_error": "On compounds with a large volume per atom in our tests, it missed measured formation enthalpies by 0.06 eV per atom and volumes by 1.7% on average. Its competing phases and elements may have used any of our builds. Put on one zero, their energies agreed within 0.13 meV per atom in nine of ten, but about one magnetic run in fifty ended in another state."}}, "run_times": {"relaxation_and_ground_state": ["The learned potential PET-MAD, first guess at the structure, which DFT may not use (4 atoms): 10 s on 4 vCPUs (Intel Xeon).", "r²SCAN+rVV10 single point, 4 runs (4 atoms): from 6 s (256 k-points, light settings) to 9 s (256 k-points, spin-polarised, light settings) on 4 vCPUs (AMD EPYC), summing to 31 s.", "r²SCAN+rVV10 relaxation, 3 runs (4 atoms): from 7 s (338 k-points, spin-polarised, 3 steps) to 13 s (2,048 k-points, 4 steps) on 16 vCPUs (AMD EPYC), summing to 27 s.", "r²SCAN+rVV10 single point with band energies (4 atoms, 392 k-points, bands at 180 k-points): 12 s on 4 vCPUs (AMD EPYC).", "r²SCAN+rVV10 single point with density of states (4 atoms, 1,323 k-points): 8 s on 16 vCPUs (AMD EPYC).", "r²SCAN+rVV10+SOC single point with density of states (4 atoms, 1,323 k-points): 14 s on 16 vCPUs (AMD EPYC).", "Together these used 17 vCPU-minutes."]}}